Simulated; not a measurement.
{"film": "amorphous InGaZnO₄ (cooled at 270 K/ps)", "defect": "one added H", "method": "Plane-wave PAW DFT in VASP 6.6.1, with the potentials In_d, Ga_d_GW, Zn, O and H, at 450 eV, in a periodic amorphous cell of about 72 metal atoms, made self-consistent at the one k-point (¼, ¼, ¼). Each run begins with a rough one in PBEsol, which in a charged cell gives a BRMIX warning, as it starts from neutral atoms. Every run is a single point at a structure that r²SCAN relaxed in our DFT code, in a cell that a learned potential had quenched. A defect's structure is a minimum from a search about one site. It needn't be the lowest there, nor its charge the stable one. The cell has one defect for about 100 O, and a uniform background cancels any charge. Its O are matched to the perfect film's by the least movement, which also names any vacant site, and a distance from the defect is from the nearest of that site and its H. r²SCAN and LAK are meta-GGAs, and HSE06 is a screened hybrid. A quadrupole coupling, as NMR sees it, is C_Q = eQV_zz/h, where V_zz is the largest principal value in size of the electric field gradient at the nucleus, with the atoms at rest and no spin. η is that tensor's asymmetry, from 0 to 1, and near 1 the sign of C_Q means little. Q is 2.85783 for ²H, −25.58 for ¹⁷O, 772 for ¹¹⁵In, 107 for ⁷¹Ga and 122 for ⁶⁷Zn, in mb (Pyykkö, Mol. Phys. 116, 1328, 2018), the last good to 8%. The cores are frozen, so their polarisation is left out. The atoms described are any H, any hydroxyl's O, the nearest metal to any H on metal and, where electrons are trapped, the nearby metal or pair of metals whose spheres gain most s electrons in r²SCAN. Beside an H, those must also match the metals that hold the electrons in our DFT code. If that leaves no O or no metal, the most changed one is added, which is that within 4 Å whose 1s level the defect moves most, up or down. In, Ga and Zn count as bonded to O within 2.65, 2.35 and 2.5 Å, and to H within 2.45, 2.2 and 2.25, and H to O within 1.3.", "film's_making": "The film is modelled by 8 cubic, periodic and stoichiometric cells of 168 atoms, with no surface and no hydrogen of their own. A learned potential cooled each from a melt, at 270 K/ps from 1,900 to 700 K, at no pressure. r²SCAN relaxed the cells to zero pressure, though a cube keeps a shear stress of about 1 GPa, and aged them: it put a vacancy (neutral, and +2) or a proton at each O, or a hydride beside each metal atom, relaxed, undid that and relaxed again, and kept any form that was over 0.04 eV lower with no O–O or metal–metal bond. A wider search can still find lower ones. A sputtered or ALD film isn't made so, and its structure may differ.", "known_errors": "Against PySCF's r²SCAN with all electrons in 11 small molecules, the gradients at In, Ga and Zn were on average 10 to 12% too small with the usual potentials, and 2 to 4% with semicore ones, which free the next s and p shells. With either they were about 4% too small at O, and 3% too large at H. In four cells of amorphous InGaZnO₄, semicore potentials raised In's by 10%, Ga's by 9% and Zn's by 4%. No value here is corrected for that. In five defects' cells with the usual potentials, a cutoff of 600 eV or four k-points moved an element's in r²SCAN by under 1% on average. No larger cell was tried, and no second code has repeated a film.", "lab_check": "Against seven measured couplings of Zn, Ga and O in crystalline oxides and hydroxides, r²SCAN's median miss was 20%, which misses our bar of 15%, LAK's 20% and HSE06's 18%. r²SCAN's were 20 to 26% too small at three Ga, 43% at the one Zn, and up to 17% too large at three O. With semicore potentials, which we tried afterwards, its median miss was 18%. We found none at In or H, or in a film.", "series": "Quadrupole couplings: added H atoms in amorphous InGaZnO₄ (cooled at 270 K/ps)", "cell": {"name": "cell 1, site 88", "atoms_with_no_defect": "In24 Ga24 Zn24 O96", "side_Å": 13.06, "film's_density_g/cm³": 5.75}, "charge": "−1", "hydrogen_is": "a hydroxyl", "atoms_within_4_Å_of_the_defect_or_described_below,_by_their_numbers_in_this_cell,_xyz_in_Å": "H 168: 0.00 0.00 0.00; O 81: -0.94 0.09 0.23; O 128: 1.05 0.47 -2.00; Ga 41: -1.07 0.65 1.98; O 139: 2.17 0.06 1.55; Ga 42: -0.46 1.45 -2.38; O 88: 0.16 1.94 2.33; O 165: -0.87 2.86 -1.24; In 23: 2.98 0.71 -1.17; In 18: 1.09 -1.33 2.87; O 124: 2.29 2.43 -0.31; O 112: -1.67 -2.40 -1.69; O 89: -0.82 -0.65 3.22; O 120: 0.24 -2.97 1.80; O 133: -1.11 0.03 -3.41; In 16: -2.94 -2.07 0.11; In 6: 2.25 2.18 1.80; O 75: -3.43 1.54 -0.59; O 164: -2.77 1.22 2.58; In 22: -4.09 0.28 1.10", "about_this_form": ["Its H is bonded as at charge +1, and metals nearby trap the two further electrons. Except in Ga-rich films with no In, such forms nearly always lie over their site's form at +1 in HSE06, even with the Fermi level at the conduction edge."], "nuclei": [{"nucleus": "²H of atom 168", "is": "a hydroxyl's H", "neighbours_(and_how_many_O_each_metal_has)": "nearest O at 0.969 and 2.31 Å; its O has Ga at 1.83 Å (4 O)", "C_Q_MHz": {"r²SCAN": 0.297, "LAK": 0.297, "HSE06": 0.298}, "η": {"r²SCAN": 0.05, "LAK": 0.05, "HSE06": 0.05}}, {"nucleus": "¹⁷O of atom 81", "is": "a hydroxyl's O", "neighbours_(and_how_many_O_each_metal_has)": "Ga at 1.83 Å (4 O); H at 0.969 Å", "from_the_defect_Å": 0.97, "in_the_perfect_film": "Ga at 1.84 Å (4 O), In at 2.02 Å (4 O), In at 2.20 Å (6 O)", "moved_from_there_Å": 1.61, "in_the_perfect_film_in_r²SCAN": {"C_Q_MHz": 5.85, "η": 0.91}, "C_Q_MHz": {"r²SCAN": -7.06, "LAK": -7.13, "HSE06": -7.19}, "η": {"r²SCAN": 0.87, "LAK": 0.81, "HSE06": 0.88}}, {"nucleus": "¹¹⁵In of atom 16", "is": "a metal with a share of the trapped electrons", "neighbours": "O at 2.11, 2.18 and 2.23 Å; nearest metal In at 2.80 Å", "from_the_defect_Å": 3.6, "in_the_perfect_film": "O at 2.02, 2.03, 2.09 and 2.13 Å; nearest metal Zn at 3.22 Å", "moved_from_there_Å": 0.27, "s_electrons_gained_in_r²SCAN": 0.17, "in_the_perfect_film_in_r²SCAN": {"C_Q_MHz": -202, "η": 0.64}, "C_Q_MHz": {"r²SCAN": -293, "LAK": -304, "HSE06": -316}, "η": {"r²SCAN": 0.27, "LAK": 0.26, "HSE06": 0.26}}, {"nucleus": "¹¹⁵In of atom 22", "is": "a metal with a share of the trapped electrons", "neighbours": "O at 2.15, 2.20, 2.20, 2.21 and 2.56 Å; nearest metal In at 2.80 Å", "from_the_defect_Å": 4.25, "in_the_perfect_film": "O at 2.11, 2.13, 2.17, 2.20, 2.20 and 2.27 Å; nearest metal Ga at 2.97 Å", "moved_from_there_Å": 0.49, "s_electrons_gained_in_r²SCAN": 0.09, "in_the_perfect_film_in_r²SCAN": {"C_Q_MHz": 270, "η": 0.4}, "C_Q_MHz": {"r²SCAN": -111, "LAK": 105, "HSE06": -114}, "η": {"r²SCAN": 0.79, "LAK": 0.96, "HSE06": 0.94}}], "other_atoms_within_4_Å": {"columns": "the atom (and its neighbours), its distance from the defect in Å, C_Q in MHz in the perfect film in r²SCAN, the same here in r²SCAN, LAK and HSE06, and η here in r²SCAN", "rows": ["O 128 (In2Ga) 2.31 -4.64 -4.37 -4.14 4.55 0.98", "Ga 41 (4 O) 2.34 23.4 14.7 14.5 15.1 0.63", "O 139 (In2Ga) 2.67 2.71 2.69 2.38 2.90 0.59", "Ga 42 (4 O) 2.83 30.3 31.3 31.4 32.4 0.43", "O 88 (In2Ga) 3.04 5.21 4.60 4.17 4.89 0.34", "O 165 (InGa2) 3.24 6.42 6.41 6.02 6.65 0.31", "In 23 (5 O) 3.28 355 339 335 355 0.26", "In 18 (6 O) 3.35 -190 -183 -181 -193 0.75", "O 124 (In3) 3.35 4.12 4.54 4.12 4.85 0.53", "O 112 (InGa2) 3.38 6.02 5.97 5.53 6.21 0.39", "O 89 (InGaZn) 3.39 5.10 4.31 3.96 4.48 0.45", "O 120 (In3) 3.49 4.59 4.99 4.58 5.28 0.85", "O 133 (InGa2) 3.59 4.77 4.65 4.31 4.84 0.23", "In 6 (5 O, was 6 O) 3.61 173 228 227 239 0.25", "O 75 (InGa2) 3.81 5.68 5.36 5.04 5.55 0.63", "O 164 (InGa2Zn) 3.98 0.96 -1.80 -1.73 -1.85 0.76"]}, "run_times": ["r²SCAN ground state, with core levels and field gradients, in VASP, 2 runs (168 to 169 atoms): 586 to 793 s each on 16 vCPUs (AMD EPYC, Intel Xeon).", "LAK ground state, with core levels and field gradients, in VASP (169 atoms): 1,122 s on 16 vCPUs (AMD EPYC).", "HSE06 ground state, with core levels and field gradients, in VASP (169 atoms): 3,122 s on 16 vCPUs (Intel Xeon)."]}